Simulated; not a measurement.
{"formula": "ZrCoIn", "space_group": "P-62m", "property": "optical response and colour of a metal", "method": {"name": "r²SCAN", "program": "dft", "known_error": "In our tests on 21 metals, its reflectance near 633 nm missed the measured one by 4 percentage points in the median, but by 19 to 28 in copper, TiN and AuAl₂, and in an earlier test by 38 in VN."}, "notes": ["The spectrum is that of independent particles, without local fields or spin–orbit coupling. The free electrons' damping isn't calculated, but taken as 0.1 eV. The transitions between bands are smeared by 0.1 eV, and their lifetimes, which would smooth peaks and dips, are left out.", "A reflectance is a flat surface's at normal incidence, and the colour is that of its mirror reflection in daylight. They and ε are means over polarisations. The film is free-standing and has that mean ε, and the sunlight is AM1.5G. The sphere is far smaller than the wavelength, and a value for a range is a mean over photon energy.", "These are the figures of the magnetic order that is given, and can change much with that order. The plasma energy and colour can be far off if the moments are false. Its magnetic order, with its orbitals, has less symmetry than the structure, and so adds to any difference between polarisations. Domains, or warmth, would average that part out.", "The lowest plasmon is taken as the first energy at which ε₁ rises through zero with an ε₂ under 2, or under 5 if that zero is sharp. The strongest peak of energy loss can lie far higher. Over 8 eV ε₁ often grazes zero, so the plasmon can be many eV wide, and another zero could have counted. Its energy hasn't been tested against measurement.", "The remaining notes are on the crystal's structure and ground state.", "r²SCAN puts the magnetic metals Cr, Fe and Co too low in energy beside many of their compounds, so one that has been made can seem unstable, most of all where that element is among its competing phases.", "r²SCAN can give a metal moments that are too large, or that the real one lacks, and can choose the wrong order."], "caution": "The crystal's structure or ground state is in some doubt; see the notes after the results.", "structure": {"cell": {"a": 7.387, "c": 3.376}, "sites": [["Zr", "3f", 0.3991, 0, 0], ["Co", "1a", 0, 0, 0], ["Co", "2d", "1/3", "2/3", 0.5], ["In", "3g", 0.7327, 0, 0.5]], "relaxed_in": "r²SCAN", "starting_structure": "a calculated one from the Alexandria database"}, "values": {"unscreened_plasma_energy_of_free_electrons_eV": 2.02, "least_unscreened_plasma_energy_over_polarisations_eV": 1.64, "polarisation_of_plasmon_and_onset": "along c", "lowest_plasmon_eV": 14.22, "interband_onset_eV": null, "reflectance_percent": {"450 nm": 53, "550 nm": 56, "633 nm": 55, "650 nm": 55}, "permittivity_at_633_nm": {"ε1": 9.5, "ε2": 27}, "interband_ε2": {"0.5 eV": 32, "0.75 eV": 21, "1 eV": 20, "1.25 eV": 26, "1.5 eV": 26, "2 eV": 27, "3 eV": 19, "5 eV": 9.2}, "colour_CIELAB": {"L*": 79, "a*": -1, "b*": 1, "C*": 2}, "sunlight_absorbed_by_an_opaque_piece_percent": 46, "daylight_through_a_10_nm_film_percent": 16, "width_of_hyperbolic_range_eV": 0.0, "absorption_of_a_small_sphere_in_water_um2_per_um3": {"400 to 700 nm": 11, "700 to 1350 nm": 3.3}, "mean_interband_ε2_from_800_to_2500_nm": 24}, "ground_state": {"method": "r²SCAN", "program": "dft", "energy_above_hull_meV_per_atom": 60, "magnetic_order": "ferrimagnetic", "kind_of_order_is_decided_in_this_method": false}, "notes_on_the_results": {"notes": ["The free electrons' plasma energy is 2.02 eV (1.6 across c and 2.6 along c). The plasmon is given for light polarised along c, where the crystal conducts best. That polarisation's ε₁ first rises through zero at 0.63 eV, but with an ε₂ of 28 that is too damped to count as a plasmon. The lowest zero that is sharp, or has little loss, is the plasmon at 14.22 eV.", "Up to 8 eV, the mean ε₂ of the transitions between bands has a local peak of 29 at 1.7 eV. For light polarised along c, the ε₂ of the transitions between bands is already over 1 at 0.3 eV, the lowest energy that is looked at, so no onset is given. A clear window, in which it stays under 1 just above the plasmon, is looked for only where the plasmon lies under 5 eV.", "At 633 nm, depending on the polarisation, it reflects 55% across c and 53% along c, a contrast of 2 points.", "The absorption of a small sphere of it in water has no strong, clear peak between 0.5 and 5 eV, but rises to 56 μm² per μm³ by 5 eV. The sphere's plasmon needs ε₁ near −3.5 and a small ε₂.", "From 0.3 eV, the lowest energy that is looked at, to 0.63 eV, ε₁ is negative for one polarisation and positive for another, and that is the widest of several such stretches. But to count as hyperbolic it has to be larger in size than ε₂ in both, and no such range is 0.05 eV wide. Within that stretch it comes nearest at 0.54 eV, where ε is 8.3 + 33i across c and −6.9 + 29i along c.", "The remaining notes are on the crystal's structure and ground state.", "Another structure of this formula, one from Alexandria in space group Pmma, lies 10 meV per atom below the crystal.", "The magnetic order is undecided, since most of the net moment is that of Co spins, alone or in chains or layers, on which the other spins' couplings largely cancel, and no order was obtained that differs only in that these alternate."]}, "run_times": {"this_property": ["r²SCAN single point with independent-particle optics (9 atoms, 735 k-points, 143 bands, k·p interpolation between the k-points, spin-polarised): 71 s on 16 vCPUs (AMD EPYC)."]}}